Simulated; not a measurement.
{"formula": "Ba2NiF6", "space_group": "I4/mmm", "property": "electric field gradients and quadrupole couplings", "method": {"name": "r²SCAN+U (U = 2.4 eV on Ni)", "program": "our DFT code", "known_error": "In our tests on 74 crystals, none a known magnet or with a U, 83 quadrupole couplings lay typically 10% from the measured ones, but small ones can be far off, and in four salts with nearly degenerate d orbitals Fe's Mössbauer splittings were mostly 1.6 to 3 times too large."}, "notes": ["The gradients are for atoms at rest. Vzz is the tensor's principal value of largest size. A coupling is the size of eQVzz/h, for the isotope's tabulated quadrupole moment Q (Stone, IAEA, INDC(NDS)-0833, 2021). A site's number counts its element's sites in the structure's order.", "The gradient at Ni is less sure than the known error says. In our repeats of gradients over 0.3 × 10²¹ V/m² that passed our other checks, our DFT code's and VASP's sizes differed by over a quarter at 17 of 48 sites of Ni and 12 of 44 of Ir, against 4% of all others.", "The gradients are those of the magnetic state, whose order, uneven filling of the orbitals or slight distortion can give a site a gradient or an asymmetry that the structure's symmetry forbids. Where it makes a site's atoms differ, the largest is given. An NQR line leaves out the hyperfine field of that order, which would split it.", "The remaining notes are on the crystal's structure and ground state.", "A real form can lie above another if it is made at high pressure or temperature. DFT can also misrank two forms, as r²SCAN puts rutile above anatase, and hcp Co above bcc.", "In our tests on five chlorides and bromides, the gap in r²SCAN with a U was up to 1.5 eV too narrow. We have tested no fluoride, whose gap may be several eV too narrow.", "r²SCAN+U can choose the wrong magnetic order, or give one to a crystal that really has none."], "structure": {"cell": {"a": 4.075, "c": 16.151}, "sites": [["Ba", "4e", 0, 0, 0.3499], ["Ni", "2a", 0, 0, 0], ["F", "4c", 0, 0.5, 0], ["F", "4d", 0, 0.5, 0.25], ["F", "4e", 0, 0, 0.1201]], "relaxed_in": "r²SCAN+U (U = 2.4 eV on Ni)", "starting_structure": "a calculated one from the Materials Project"}, "values": {"sites": {"Ba": {"Vzz_1e21_V_per_m2": 0.82, "asymmetry": 0.0, "Vzz_axis": "along c", "isotope": "137Ba", "quadrupole_coupling_size_MHz": 4.67, "highest_NQR_line_MHz": 2.33}, "Ni": {"Vzz_1e21_V_per_m2": -5.97, "asymmetry": 0.0, "isotope": "61Ni", "quadrupole_coupling_size_MHz": 23.4, "highest_NQR_line_MHz": 11.7}, "F1": {"Vzz_1e21_V_per_m2": 8.92, "asymmetry": 0.03}, "F2": {"Vzz_1e21_V_per_m2": 1.35, "asymmetry": 0.0}, "F3": {"Vzz_1e21_V_per_m2": 4.44, "asymmetry": 0.0}}}, "ground_state": {"method": "r²SCAN+U", "program": "our DFT code", "energy_above_hull_meV_per_atom": 6, "magnetic_order": "antiferromagnetic"}, "notes_on_the_results": {"notes": ["The remaining notes are on the crystal's structure and ground state.", "The crystal lies 6 meV per atom above another structure of this formula, one from our own calculations in space group P-3m1."]}, "run_times": {"this_property": ["Our DFT code, r²SCAN+U single point with electric field gradients (18 atoms, 160 k-points, spin-polarised): 17 s on 16 vCPUs (AMD EPYC)."]}}